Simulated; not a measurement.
{"formula": "La6RhAg2C", "space_group": "P2_1/c", "property": "electric field gradients and quadrupole couplings", "method": {"name": "r²SCAN", "program": "dft", "known_error": "In our tests on 74 crystals, 83 quadrupole couplings of various elements lay typically 10% from the measured ones, and within 25% four times in five, though small ones can be far off."}, "notes": ["The gradients are for atoms at rest. Vzz is the tensor's principal value of largest size. A coupling is the size of eQVzz/h, for the isotope's tabulated quadrupole moment Q (Stone, IAEA, INDC(NDS)-0833, 2021). A site's number counts its element's sites in the structure's order."], "caution": "Some of these results are doubtful; see the notes after them.", "structure": {"cell": {"a": 7.149, "b": 7.717, "c": 12.672, "beta": 123.23}, "sites": [["La", "4e", 0.1453, 0.1841, 0.4434], ["La", "4e", 0.2759, 0.7051, 0.448], ["La", "4e", 0.3703, 0.0232, 0.2607], ["Rh", "2a", 0, 0, 0], ["Ag", "4e", 0.2116, 0.0853, 0.7523], ["C", "2d", 0.5, 0, 0.5]], "relaxed_in": "r²SCAN", "starting_structure": "a calculated one from the Alexandria database"}, "values": {"sites": {"La1": {"Vzz_1e21_V_per_m2": -16.0, "asymmetry": 0.22, "Vzz_axis": "towards a neighbouring C", "isotope": "139La", "quadrupole_coupling_size_MHz": 79.9, "highest_NQR_line_MHz": 17.0}, "La2": {"Vzz_1e21_V_per_m2": -18.3, "asymmetry": 0.46, "Vzz_axis": "towards a neighbouring C", "isotope": "139La", "quadrupole_coupling_size_MHz": 91.2, "highest_NQR_line_MHz": 19.1}, "La3": {"Vzz_1e21_V_per_m2": -15.7, "asymmetry": 0.44, "Vzz_axis": "towards a neighbouring C", "isotope": "139La", "quadrupole_coupling_size_MHz": 78.0, "highest_NQR_line_MHz": 16.4}, "Rh": {"Vzz_1e21_V_per_m2": -0.99, "asymmetry": 0.97}, "Ag": {"Vzz_1e21_V_per_m2": -4.98, "asymmetry": 0.85}, "C": {"Vzz_1e21_V_per_m2": -0.19, "asymmetry": 0.9}}}, "ground_state": {"method": "r²SCAN", "program": "dft", "energy_above_hull_meV_per_atom": 50, "magnetic_order": "none"}, "notes_on_the_results": {"notes": ["At Rh, Ag and C, a coarser mesh of k-points may change the gradient by up to a quarter, or by 0.04 × 10²¹ V/m² where it is small.", "Where the asymmetry is near 1, Vzz's sign and axis say little."]}, "run_times": {"this_property": ["r²SCAN single point with electric field gradients, 2 runs (20 atoms): 60 s (160 k-points) and 65 s (336 k-points) on 16 vCPUs (Intel Xeon)."]}}